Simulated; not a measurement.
{"formula": "YMn2Pd8", "space_group": "C2/m", "property": "relaxed structure and formation energy", "method": {"name": "r²SCAN", "program": "dft", "known_error": "On magnetic metals in our tests, it missed measured formation enthalpies by 0.08 eV per atom and volumes by 2% on average. Its competing phases and elements may have used any of our builds. Put on one zero, their energies agreed within 0.13 meV per atom in nine of ten, but about one magnetic run in fifty ended in another state."}, "notes": ["A learned potential took the relaxation's first steps, and DFT finished it. No distortion of lower symmetry was looked for, except any that an order of spins or orbitals brings, so the crystal may be unstable against one.", "The hull is built from a list of measured and predicted phases of these elements, in the same method. Most of those were relaxed by a learned potential and then loosely by DFT, which in a few left the potential's cell as it was.", "In our tests the cohesive energies of 22 transition metals missed by 0.4 eV per atom on average, and a compound carries its elements' errors in proportion.", "The states at the Fermi level are averaged over about 0.1 eV.", "A label such as Pd1 counts that element's sites, in the structure's order.", "The formation energy is relative to hcp Y (ferromagnetic in r²SCAN, unlike the real metal; the moments lower that metal by about 40 meV per Y atom), antiferromagnetic δ-Mn (lower in r²SCAN than its usual form) and fcc Pd (ferromagnetic in r²SCAN, unlike the real metal; the moments lower that metal by about 10 meV per Pd atom).", "Our list of phases has no other structure of this formula, so none was compared.", "r²SCAN can give a metal moments that are too large, or that the real one lacks, and can choose the wrong order."], "values": {"formation_energy_eV_per_atom": -0.53, "energy_above_hull_meV_per_atom": 48, "cohesive_energy_eV_per_atom": 4.47, "band_gap_eV": 0.0, "states_at_fermi_level_per_eV_per_atom": 0.32, "unenhanced_sommerfeld_coefficient_mJ_per_K2_per_mol_of_atoms": 0.76, "density_g_per_cm3": 10.03, "volume_Å3_per_atom": 15.8, "magnetic_order": "antiferromagnetic", "kind_of_order_is_decided_in_this_method": true, "net_moment_μB_per_formula_unit": 0.0, "dimensions_of_bonding": 3, "is_polar": false, "nearest_neighbours_Å": {"Mn–Pd": 2.67, "Pd–Pd": 2.72, "Y–Pd": 2.8}, "neighbours": {"Y": "12 Pd at 2.80 to 2.91 Å [cuboctahedron]", "Mn": "10 Pd at 2.67 to 2.81 Å and 2 Mn at 2.97 Å [cuboctahedron]", "Pd1": "3 Mn (2 at 2.73 and 1 at 2.80 Å), 8 Pd at 2.75 to 2.94 Å and 1 Y at 2.90 Å [cuboctahedron]", "Pd2": "3 Mn (1 at 2.67 and 2 at 2.81 Å), 8 Pd (1 at 2.74, 3 at 2.75 and 4 at 2.85 Å) and 1 Y at 2.80 Å [cuboctahedron]", "Pd3": "3 Mn (2 at 2.72 and 1 at 2.73 Å), 7 Pd at 2.74 to 2.97 Å and 2 Y at 2.91 Å [cuboctahedron]", "Pd4": "9 Pd at 2.72 to 2.97 Å, 1 Mn at 2.72 Å and 2 Y at 2.87 Å [cuboctahedron]"}, "shortest_distances_of_other_pairs_Å": {"Y–Mn": 3.91}, "lowest_mixture_of_other_formulas": [{"formula": "MnPd3", "space_group": "I4/mmm", "share_of_atoms": 0.364, "formation_energy_eV_per_atom": -0.364, "structure_is_from": "the Materials Project"}, {"formula": "YPd3", "space_group": "Pm-3m", "share_of_atoms": 0.364, "formation_energy_eV_per_atom": -0.883, "structure_is_from": "the Materials Project"}, {"formula": "MnPd2", "space_group": "Pnma", "share_of_atoms": 0.273, "formation_energy_eV_per_atom": -0.454, "structure_is_from": "the Materials Project"}], "energy_above_that_mixture_meV_per_atom": 48}, "structure": {"cell": {"a": 14.207, "b": 4.044, "c": 6.302, "beta": 106.23}, "sites": [["Y", "2a", 0, 0, 0], ["Mn", "4i", 0.2744, 0, 0.3509], ["Pd", "4i", 0.0987, 0, 0.4695], ["Pd", "4i", 0.1842, 0, 0.9187], ["Pd", "4i", 0.3553, 0, 0.7982], ["Pd", "4i", 0.4543, 0, 0.2797]], "relaxed_in": "r²SCAN", "before_relaxation": {"source": "a calculated one from the Alexandria database", "space_group": "C2/m", "cell": {"a": 14.286, "b": 4.074, "c": 6.377, "beta": 106.6}, "sites": [["Y", "2a", 0, 0, 0], ["Mn", "4i", 0.2748, 0, 0.3472], ["Pd", "4i", 0.0998, 0, 0.4689], ["Pd", "4i", 0.1837, 0, 0.9178], ["Pd", "4i", 0.3538, 0, 0.7946], ["Pd", "4i", 0.4539, 0, 0.28]]}}, "run_times": {"relaxation_and_ground_state": ["The learned potential PET-OMat, first guess at the structure, which DFT may not use (11 atoms): 12 s on 4 vCPUs (AMD EPYC).", "r²SCAN single point (11 atoms, 72 k-points, spin-polarised): 36 s on 4 vCPUs (Intel Xeon).", "r²SCAN single point, 16 runs (spin-polarised): from 12 s (11 atoms, 240 k-points, light settings) to 99 s (22 atoms, 168 k-points, light settings) on 16 vCPUs, summing to 11 min.", "r²SCAN relaxation, 2 runs (11 atoms, spin-polarised, 5 steps): 14 s (243 k-points) and 53 s (225 k-points) on 16 vCPUs.", "r²SCAN single point with band energies (11 atoms, 540 k-points, bands at 348 k-points, spin-polarised): 1.8 min on 16 vCPUs (Intel Xeon).", "Together these used 3.7 vCPU-hours."]}}